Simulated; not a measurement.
{"formula": "Na2LiRhO4", "space_group": "P2/m", "property": "band gap", "method": {"name": "HSE06, without phonons or spin–orbit coupling", "program": "dft", "known_error": "In our one test on a magnet of a 4d or 5d metal HSE06's gap was about 2 eV wider than the measured one, and in 44 magnetic insulators of 3d metals it missed by 0.7 eV on average."}, "notes": ["Whether the gap is direct is judged in the zone of the magnetic cell, which is twice as large as the crystal's primitive cell and folds its bands.", "The remaining notes are on the crystal's structure and ground state.", "r²SCAN can choose the wrong magnetic order, or give one to a crystal that really has none."], "caution": "The crystal's structure or ground state is in some doubt; see the notes after the results.", "structure": {"cell": {"a": 5.17, "b": 3.086, "c": 5.486, "beta": 107.86}, "sites": [["Na", "1a", 0, 0, 0], ["Na", "1e", 0.5, 0.5, 0], ["Li", "1f", 0, 0.5, 0.5], ["Rh", "1g", 0.5, 0, 0.5], ["O", "2m", 0.2666, 0, 0.7051], ["O", "2n", 0.2786, 0.5, 0.2975]], "relaxed_in": "r²SCAN", "starting_structure": "a calculated one from the Alexandria database"}, "values": {"band_gap_eV": 2.08, "gap_type": "indirect", "least_direct_gap_eV": 2.31}, "ground_state": {"method": "r²SCAN", "program": "dft", "energy_above_hull_meV_per_atom": 0, "band_gap_eV": 0.98, "magnetic_order": "antiferromagnetic"}, "notes_on_the_results": {"notes": ["The remaining notes are on the crystal's structure and ground state.", "The ground state leaves out spin–orbit coupling, which is strong on Rh, and can change or remove the moments, and with them the order and any gap."]}, "run_times": {"this_property": ["HSE06 single point with band energies (16 atoms, 48 k-points, bands at 7 k-points, spin-polarised): 19 s on 16 vCPUs (AMD EPYC)."]}}